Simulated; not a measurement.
{"formula": "Cr2Al", "space_group": "P-3m1", "property": "relaxed structure and formation energy", "method": {"name": "r²SCAN", "program": "dft", "known_error": "On magnetic metals in our tests, it missed measured formation enthalpies by 0.08 eV per atom and volumes by 2% on average. Its competing phases and elements may have used any of our builds. Put on one zero, their energies agreed within 0.13 meV per atom in nine of ten, but about one magnetic run in fifty ended in another state."}, "notes": ["A learned potential took the relaxation's first steps, and DFT finished it. No distortion of lower symmetry was looked for, except any that an order of spins or orbitals brings, so the crystal may be unstable against one.", "The hull is built from a list of measured and predicted phases of these elements, in the same method. Most of those were relaxed by a learned potential and then loosely by DFT, which in a few left the potential's cell as it was.", "In our tests the cohesive energies of 22 transition metals missed by 0.4 eV per atom on average, and a compound carries its elements' errors in proportion.", "The formation energy is relative to antiferromagnetic bcc Cr and fcc Al.", "r²SCAN puts the magnetic metals Cr, Fe and Co too low in energy beside many of their compounds, so one that has been made can seem unstable, most of all where that element is among its competing phases. In our tests, the formation energies of CoSb, Co₂P, Zr₂Co, HfCo₂, FeGe, FeSi and Cr₃Si lay about 0.1 to 0.2 eV per atom above measured ones, but those of Pt's alloys with Cr or Fe (CrPt₃, FePt, FePt₃ and Fe₃Pt) lay about as far below.", "r²SCAN can give a metal moments that are too large, or that the real one lacks, and can choose the wrong order.", "r²SCAN's large moments on Cr made several metals' volumes over 5% too large in our tests."], "caution": "Some of these results are doubtful; see the notes after them.", "structure": {"cell": {"a": 4.226, "c": 2.61}, "sites": [["Cr", "2d", "1/3", "2/3", 0.3706], ["Al", "1a", 0, 0, 0]], "relaxed_in": "r²SCAN", "before_relaxation": {"source": "a calculated one from the Alexandria database", "space_group": "P-3m1", "cell": {"a": 4.101, "c": 2.551}, "sites": [["Cr", "2d", "1/3", "2/3", 0.386], ["Al", "1a", 0, 0, 0]]}}, "values": {"formation_energy_eV_per_atom": -0.158, "energy_above_hull_meV_per_atom": 8, "cohesive_energy_eV_per_atom": 3.68, "band_gap_eV": 0.0, "states_at_fermi_level_per_eV_per_atom": 0.04, "unenhanced_sommerfeld_coefficient_mJ_per_K2_per_mol_of_atoms": 0.1, "density_g_per_cm3": 5.39, "volume_Å3_per_atom": 13.46, "magnetic_order": "antiferromagnetic", "kind_of_order_is_decided_in_this_method": true, "net_moment_μB_per_formula_unit": 0.0, "dimensions_of_bonding": 3, "is_polar": false, "nearest_neighbours_Å": {"Cr–Cr": 2.53, "Al–Al": 2.61}, "neighbours": {"Cr": "5 Cr (3 at 2.53 and 2 at 2.61 Å) and 6 Al (3 at 2.62 and 3 at 2.94 Å)", "Al": "2 Al at 2.61 Å and 12 Cr (6 at 2.62 and 6 at 2.94 Å)"}, "lowest_mixture_of_other_formulas": [{"formula": "Cr4Al", "space_group": "I4/m", "share_of_atoms": 0.556, "formation_energy_eV_per_atom": -0.113, "structure_is_from": "Alexandria"}, {"formula": "CrAl", "space_group": "Pm-3m", "share_of_atoms": 0.444, "formation_energy_eV_per_atom": -0.232, "structure_is_by_analogy": true}], "energy_above_that_mixture_meV_per_atom": 8}, "measured": ["Measured on Cr2Al (I4/mmm): density 5.633 g/cm³ (X-ray).", "Measured on Cr2Al (C11, I4/mmm): formation enthalpy -32.7 kJ/mol, or -0.113 eV/atom.", "Measured on Cr2Al (C11, I4/mmm): formation enthalpy -32.7 kJ/mol."], "notes_on_the_results": {"notes": ["The states at the Fermi level are averaged over about 0.1 eV. Its bands overlap so little that this average may be what gives it most of them, so they and the Sommerfeld coefficient are only rough.", "Another structure of this formula, one from the Materials Project in space group I4/mmm, lies 7 meV per atom above the crystal.", "It has no gap, as the valence and conduction bands overlap, by at least 0.13 eV."]}, "run_times": {"relaxation_and_ground_state": ["The learned potential PET-OMat, first guess at the structure, which DFT may not use (3 atoms): 9 s on 4 vCPUs (Intel Xeon).", "r²SCAN single point, 28 runs: from 6 s (3 atoms, 972 k-points, light settings) to 25 s (6 atoms, 576 k-points, spin-polarised, light settings) on 4 vCPUs (Intel Xeon), summing to 6.4 min.", "r²SCAN relaxation, 3 runs (3 atoms): from 14 s (1,125 k-points, 7 steps) to 31 s (1,050 k-points, spin-polarised, 8 steps) on 4 vCPUs (Intel Xeon), summing to 64 s.", "r²SCAN relaxation, 2 runs: 8 s (3 atoms, 6,561 k-points, 7 steps) and 8 s (6 atoms, 486 k-points, spin-polarised, 8 steps) on 16 vCPUs.", "r²SCAN single point with band energies, 2 runs (6 atoms, 1,152 k-points, spin-polarised): 9 s (bands at 886 k-points) and 12 s (bands at 330 k-points) on 16 vCPUs.", "r²SCAN single point with band energies (6 atoms, 1,152 k-points, bands at 6 k-points, spin-polarised): 16 s on 4 vCPUs (Intel Xeon).", "Together these used 41 vCPU-minutes."]}}